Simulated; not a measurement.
{"formula": "Ti2IrAu2", "space_group": "Cmmm", "property": "electric field gradients and quadrupole couplings", "method": {"name": "r²SCAN", "program": "dft", "known_error": "These runs use the DFT code's usual PAW data, as the ground state did."}, "notes": ["The gradients are for atoms at rest. Vzz is the tensor's principal value of largest size. A coupling is the size of eQVzz/h, for the isotope's tabulated quadrupole moment Q (Stone, IAEA, INDC(NDS)-0833, 2021).", "Spin–orbit coupling is left out, which can move the gradients at and beside Ir and Au. In our tests it moved some heavy elements' by next to nothing, and Bi's in Bi₂Se₃ by over half.", "The gradients are those of the magnetic state, whose order, uneven filling of the orbitals or slight distortion can give a site a gradient or an asymmetry that the structure's symmetry forbids. Where it makes a site's atoms differ, the largest is given. An NQR line leaves out the hyperfine field of that order, which would split it.", "The remaining notes are on the crystal's structure and ground state.", "r²SCAN can give a metal moments that are too large, or that the real one lacks, and can choose the wrong order."], "caution": "Some of these results are doubtful; see the notes after them.", "values": {"sites": {"Ti": {"Vzz_1e21_V_per_m2": 0.74, "asymmetry": 0.29, "isotope": "49Ti", "quadrupole_coupling_size_MHz": 4.39, "highest_NQR_line_MHz": 0.933}, "Ir": {"Vzz_1e21_V_per_m2": -2.03, "asymmetry": 0.12, "isotope": "191Ir", "quadrupole_coupling_size_MHz": 40.1, "highest_NQR_line_MHz": 20.1}, "Au": {"Vzz_1e21_V_per_m2": -6.19, "asymmetry": 0.5, "Vzz_axis": "along a (towards a neighbouring Au)", "isotope": "197Au", "quadrupole_coupling_size_MHz": 81.9, "highest_NQR_line_MHz": 42.6}}}, "structure": {"cell": {"a": 2.895, "b": 19.839, "c": 2.891}, "sites": [["Ti", "4i", 0, 0.0882, 0], ["Ir", "2c", 0.5, 0, 0.5], ["Au", "4j", 0, 0.3128, 0.5]], "relaxed_in": "r²SCAN", "starting_structure": "a calculated one from the Alexandria database"}, "ground_state": {"method": "r²SCAN", "program": "dft", "energy_above_hull_meV_per_atom": 93, "magnetic_order": "antiferromagnetic"}, "notes_on_the_results": {"notes": ["By Löwdin's projections in the DFT code, Au's d orbitals hold 9.67 electrons, and dxy + dx²−y² − (dxz + dyz)/2 − dz² is 0.00, with z along the axis of Vzz. These counts move charge from anions to cations, so they compare only between sites with like neighbours, and to about 0.03 electron. A positive imbalance makes Vzz more positive, but uneven p orbitals, which aren't counted, often outweigh it.", "The gradient at Au is less sure than the known error says. Those of linear gold(I) were 11 to 38% too small, and those of square-planar gold(III) up to 1.9 mm/s off, most of all where the measured one is near zero.", "The gradient at Ir is less sure than the known error says.", "At Ti and Ir, a coarser mesh of k-points may change the gradient by up to a quarter, or by 0.04 × 10²¹ V/m² where it is small."]}, "run_times": {"this_property": ["r²SCAN single point with electric field gradients (10 atoms, 2,394 k-points, spin-polarised): 2.8 min on 16 vCPUs (Intel Xeon).", "r²SCAN single point with electric field gradients on a coarser k-mesh as a check (10 atoms, 1,156 k-points, spin-polarised): 91 s on 16 vCPUs (Intel Xeon).", "r²SCAN single point (10 atoms, 560 k-points, spin-polarised): 51 s on 16 vCPUs (Intel Xeon).", "Together these used 82 vCPU-minutes."]}}